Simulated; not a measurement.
{"formula": "CsScBr4", "space_group": "C2/c", "property": "effective masses", "method": {"name": "r²SCAN+rVV10 without spin–orbit coupling or phonons, as the bare bands' conductivity masses, averaged over each edge's carriers at 300 K", "program": "The DFT code and BoltzTraP2 26.3.1"}, "notes": ["A carrier's mass is the harmonic mean over directions.", "The distance to the next band is the least at one k-point, among the states within 0.1 eV of the edge.", "Coordinates of k are in the reciprocal axes of the conventional cell.", "The remaining notes are on the crystal's structure and ground state.", "The gap of a halide in r²SCAN+rVV10 is typically 25 to 35% too narrow, by our tests."], "caution": "Some of these results are doubtful; see the notes after them.", "values": {"electron_mass_mₑ": 8.3, "electron_masses_by_direction_mₑ": {"at 7° from c": 4.0, "at 7° from the normal to the bc plane": 13, "along b": 26}, "electron_density_of_states_mass_mₑ": 9.7, "effective_density_of_conduction_states_at_300_K_per_cm3": 7.5e+20, "conduction_bottom_at": "near k = (0.67, 0, −0.5)", "distance_to_the_next_conduction_band_eV": 0.0, "hole_mass_mₑ": 2.7, "hole_masses_by_direction_mₑ": {"along b": 2.0, "at 10° from c": 2.5, "at 10° from the normal to the bc plane": 4.9}, "hole_density_of_states_mass_mₑ": 5.5, "effective_density_of_valence_states_at_300_K_per_cm3": 3.2e+20, "valence_top_at": "near k = (0.44, 0, −0.23)", "distance_to_the_next_valence_band_eV": 0.0}, "structure": {"cell": {"a": 10.13, "b": 14.599, "c": 6.708, "beta": 118.76}, "sites": [["Cs", "4e", 0, 0.1282, 0.25], ["Sc", "4e", 0, 0.5807, 0.25], ["Br", "8f", 0.1579, 0.2972, 0.6958], ["Br", "8f", 0.1769, 0.4471, 0.1962]], "relaxed_in": "r²SCAN+rVV10", "starting_structure": "a calculated one from the Alexandria database"}, "ground_state": {"method": "r²SCAN+rVV10", "program": "dft", "energy_above_hull_meV_per_atom": 73, "magnetic_order": "none"}, "notes_on_the_results": {"notes": ["With spin–orbit coupling the valence top is at Γ, so the holes' masses may differ from these.", "The remaining notes are on the crystal's structure and ground state.", "The crystal's relaxation moved far from the starting structure."], "on_the_method": {"known_error": "We have no test on bands as narrow as its electrons', whose masses depend strongly on the functional, and whose real carriers often hop as small polarons, while in our tests the holes' masses of nine semiconductors were 13% off HSE06's."}}, "run_times": {"this_property": ["r²SCAN+rVV10 single point with band energies, 6 runs (12 atoms, 24 k-points): from 4 s (bands at 31 k-points) to 36 s (bands at 320 k-points) on 16 vCPUs, summing to 2.2 min.", "r²SCAN+rVV10 single point with band energies (12 atoms, 24 k-points, bands at 2 k-points): 8 s on 4 vCPUs (Intel Xeon).", "BoltzTraP2, band interpolation and Boltzmann transport (12 atoms, 10 bands, 577 irreducible k-points): 25 s on 4 vCPUs (AMD EPYC).", "Together these used 37 vCPU-minutes."]}}